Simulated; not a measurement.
{"series": "Ions by the loss of Me from GeMe₄₋ₙ(OH)ₙ, in the gas", "what_changes": "the number of Me ligands that OH replaces, n", "about": "These values are gathered from the members' own records, and the series may have further members that aren't given here. A pair of members is compared in the methods that have both. The methods disagree on it if two put it in opposite orders, each by more than any stated margin, and it's otherwise too close to tell if one is within that margin. Signs are counted likewise. A percentage is null where the mean size is within the margin. Agreement between methods doesn't show that they're right.", "quantities": [{"quantity": "the threshold at 0 K of dissociative attachment, with the electron on what is lost, in eV", "methods_and_checks": ["A threshold is the least energy that an electron has to bring for the parts at rest, with no barrier or resonance calculated, and a negative one means that the step gives out energy. Single points in PySCF, in a triple-zeta basis with diffuse functions (quadruple zeta for CCSD(T)), on ωB97X-D3(BJ) structures, with a shared spin–orbit shift and, unless the value is vertical, zero-point energy. A member may never have been made. Each ion has the lowest form that any start reached. Other isomers weren't searched for, and may lie lower. Thresholds of attachment aren't checked against measurements."], "members": [{"member": "e⁻ + GeMe4 → GeMe3 + CH3⁻", "ωB97M-V": 3.39, "PBE0-D3(BJ)": 3.42, "r²SCAN-D4": 3.3, "B2GP-PLYP-D3(BJ)": 3.45, "CCSD(T)": 3.43}, {"member": "e⁻ + GeMe3(OH) → GeMe2(OH) + CH3⁻", "ωB97M-V": 3.35, "PBE0-D3(BJ)": 3.38, "r²SCAN-D4": 3.25, "B2GP-PLYP-D3(BJ)": 3.41, "CCSD(T)": 3.41}, {"member": "e⁻ + GeMe2(OH)2 → GeMe(OH)2 + CH3⁻", "ωB97M-V": 3.36, "PBE0-D3(BJ)": 3.39, "r²SCAN-D4": 3.25, "B2GP-PLYP-D3(BJ)": 3.44, "CCSD(T)": 3.44}, {"member": "e⁻ + GeMe(OH)3 → Ge(OH)3 + CH3⁻", "ωB97M-V": 3.42, "PBE0-D3(BJ)": 3.45, "r²SCAN-D4": 3.3, "B2GP-PLYP-D3(BJ)": 3.5, "CCSD(T)": 3.51}], "agreement": {"margin": 0.05, "all methods": {"on_each_member's_sign": {"agree": 4, "disagree": 0}, "on_each_pair's_order": {"agree": 0, "disagree": 0, "too_close_to_tell": 6}}, "PBE0-D3(BJ) against ωB97M-V": {"on_each_member's_sign": {"agree": 4, "disagree": 0}, "on_each_pair's_order": {"agree": 2, "disagree": 0, "too_close_to_tell": 4}, "mean_difference": 0.03, "mean_absolute_difference_as_percent_of_the_mean_size": 0.9, "mean_absolute_difference_in_changes_between_members_as_percent_of_their_mean_size": null}, "r²SCAN-D4 against ωB97M-V": {"on_each_member's_sign": {"agree": 4, "disagree": 0}, "on_each_pair's_order": {"agree": 0, "disagree": 0, "too_close_to_tell": 6}, "mean_difference": -0.105, "mean_absolute_difference_as_percent_of_the_mean_size": 3.1, "mean_absolute_difference_in_changes_between_members_as_percent_of_their_mean_size": null}, "B2GP-PLYP-D3(BJ) against ωB97M-V": {"on_each_member's_sign": {"agree": 4, "disagree": 0}, "on_each_pair's_order": {"agree": 2, "disagree": 0, "too_close_to_tell": 4}, "mean_difference": 0.07, "mean_absolute_difference_as_percent_of_the_mean_size": 2.1, "mean_absolute_difference_in_changes_between_members_as_percent_of_their_mean_size": null}, "CCSD(T) against ωB97M-V": {"on_each_member's_sign": {"agree": 4, "disagree": 0}, "on_each_pair's_order": {"agree": 2, "disagree": 0, "too_close_to_tell": 4}, "mean_difference": 0.0675, "mean_absolute_difference_as_percent_of_the_mean_size": 2.0, "mean_absolute_difference_in_changes_between_members_as_percent_of_their_mean_size": null}}}, {"quantity": "the threshold at 0 K of dissociative ionisation, in eV", "methods_and_checks": ["A threshold is the least energy that an electron has to bring for the parts at rest, with no barrier or resonance calculated, and a negative one means that the step gives out energy. Single points in PySCF, in a triple-zeta basis with diffuse functions (quadruple zeta for CCSD(T)), on ωB97X-D3(BJ) structures, with a shared spin–orbit shift and, unless the value is vertical, zero-point energy. A member may never have been made. Each ion has the lowest form that any start reached. Other isomers weren't searched for, and may lie lower. The check that follows covers only the members that are marked as within it. On 16 measured thresholds of dissociative ionisation (of halomethanes, three hydrides and three carbonyls), ωB97M-V is off by a mean of 0.25 eV (2.1%), which passes the limit of 3% that was set beforehand, as do its trends."], "members": [{"member": "e⁻ + GeMe4 → GeMe3⁺ + CH3 + 2 e⁻", "ωB97M-V": 9.68, "PBE0-D3(BJ)": 9.61, "r²SCAN-D4": 9.53, "B2GP-PLYP-D3(BJ)": 9.65, "CCSD(T)": 9.81}, {"member": "e⁻ + GeMe2(OH)2 → GeMe(OH)2⁺ + CH3 + 2 e⁻", "ωB97M-V": 10.33, "PBE0-D3(BJ)": 10.26, "r²SCAN-D4": 10.15, "B2GP-PLYP-D3(BJ)": 10.28, "CCSD(T)": 10.4}, {"member": "e⁻ + GeMe(OH)3 → Ge(OH)3⁺ + CH3 + 2 e⁻", "ωB97M-V": 11.16, "PBE0-D3(BJ)": 11.09, "r²SCAN-D4": 10.96, "B2GP-PLYP-D3(BJ)": 11.1, "CCSD(T)": 11.18}], "agreement": {"margin": 0.05, "all methods": {"on_each_member's_sign": {"agree": 3, "disagree": 0}, "on_each_pair's_order": {"agree": 3, "disagree": 0}}, "PBE0-D3(BJ) against ωB97M-V": {"on_each_member's_sign": {"agree": 3, "disagree": 0}, "on_each_pair's_order": {"agree": 3, "disagree": 0}, "mean_difference": -0.07, "mean_absolute_difference_as_percent_of_the_mean_size": 0.7, "mean_absolute_difference_in_changes_between_members_as_percent_of_their_mean_size": 0.0}, "r²SCAN-D4 against ωB97M-V": {"on_each_member's_sign": {"agree": 3, "disagree": 0}, "on_each_pair's_order": {"agree": 3, "disagree": 0}, "mean_difference": -0.177, "mean_absolute_difference_as_percent_of_the_mean_size": 1.7, "mean_absolute_difference_in_changes_between_members_as_percent_of_their_mean_size": 3.4}, "B2GP-PLYP-D3(BJ) against ωB97M-V": {"on_each_member's_sign": {"agree": 3, "disagree": 0}, "on_each_pair's_order": {"agree": 3, "disagree": 0}, "mean_difference": -0.0467, "mean_absolute_difference_as_percent_of_the_mean_size": 0.4, "mean_absolute_difference_in_changes_between_members_as_percent_of_their_mean_size": 2.0}, "CCSD(T) against ωB97M-V": {"on_each_member's_sign": {"agree": 3, "disagree": 0}, "on_each_pair's_order": {"agree": 3, "disagree": 0}, "mean_difference": 0.0733, "mean_absolute_difference_as_percent_of_the_mean_size": 0.7, "mean_absolute_difference_in_changes_between_members_as_percent_of_their_mean_size": 7.4}}}, {"quantity": "the threshold at 0 K of dissociative attachment, with the electron on what remains, in eV", "methods_and_checks": ["A threshold is the least energy that an electron has to bring for the parts at rest, with no barrier or resonance calculated, and a negative one means that the step gives out energy. Single points in PySCF, in a triple-zeta basis with diffuse functions (quadruple zeta for CCSD(T)), on ωB97X-D3(BJ) structures, with a shared spin–orbit shift and, unless the value is vertical, zero-point energy. A member may never have been made. Each ion has the lowest form that any start reached. Other isomers weren't searched for, and may lie lower. Thresholds of attachment aren't checked against measurements."], "members": [{"member": "e⁻ + GeMe4 → GeMe3⁻ + CH3", "ωB97M-V": 2.22, "PBE0-D3(BJ)": 2.24, "r²SCAN-D4": 2.04, "B2GP-PLYP-D3(BJ)": 2.24, "CCSD(T)": 2.22}, {"member": "e⁻ + GeMe2(OH)2 → GeMe(OH)2⁻ + CH3", "ωB97M-V": 1.53, "PBE0-D3(BJ)": 1.59, "r²SCAN-D4": 1.4, "B2GP-PLYP-D3(BJ)": 1.58, "CCSD(T)": 1.6}, {"member": "e⁻ + GeMe(OH)3 → Ge(OH)3⁻ + CH3", "ωB97M-V": 0.93, "PBE0-D3(BJ)": 1.01, "r²SCAN-D4": 0.82, "B2GP-PLYP-D3(BJ)": 0.99, "CCSD(T)": 1.04}], "agreement": {"margin": 0.05, "all methods": {"on_each_member's_sign": {"agree": 3, "disagree": 0}, "on_each_pair's_order": {"agree": 3, "disagree": 0}}, "PBE0-D3(BJ) against ωB97M-V": {"on_each_member's_sign": {"agree": 3, "disagree": 0}, "on_each_pair's_order": {"agree": 3, "disagree": 0}, "mean_difference": 0.0533, "mean_absolute_difference_as_percent_of_the_mean_size": 3.4, "mean_absolute_difference_in_changes_between_members_as_percent_of_their_mean_size": 4.7}, "r²SCAN-D4 against ωB97M-V": {"on_each_member's_sign": {"agree": 3, "disagree": 0}, "on_each_pair's_order": {"agree": 3, "disagree": 0}, "mean_difference": -0.14, "mean_absolute_difference_as_percent_of_the_mean_size": 9.0, "mean_absolute_difference_in_changes_between_members_as_percent_of_their_mean_size": 5.4}, "B2GP-PLYP-D3(BJ) against ωB97M-V": {"on_each_member's_sign": {"agree": 3, "disagree": 0}, "on_each_pair's_order": {"agree": 3, "disagree": 0}, "mean_difference": 0.0433, "mean_absolute_difference_as_percent_of_the_mean_size": 2.8, "mean_absolute_difference_in_changes_between_members_as_percent_of_their_mean_size": 3.1}, "CCSD(T) against ωB97M-V": {"on_each_member's_sign": {"agree": 3, "disagree": 0}, "on_each_pair's_order": {"agree": 3, "disagree": 0}, "mean_difference": 0.06, "mean_absolute_difference_as_percent_of_the_mean_size": 3.8, "mean_absolute_difference_in_changes_between_members_as_percent_of_their_mean_size": 8.5}}}]}